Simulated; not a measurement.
{"property": "core-level binding energies and their shifts (XPS)", "surface": "Si₀.₅Ge₀.₅(100)-(2×1), with one H on each dimer atom", "species": "What this step leaves on the surface.", "step": "Ligand exchange on a hydrogen-ended face, on Si₀.₅Ge₀.₅(100)-(2×1), with one H on each dimer atom: MoO₂Cl₂ binds at Si–H and loses Cl as HCl", "equation": "Si–H* + MoO₂Cl₂ → Si–MoO₂Cl* + HCl", "notation": "A star marks what is bound to the surface.", "molecules": ["MoO₂Cl₂, dichlorodioxomolybdenum", "HCl, hydrogen chloride"], "structure_from": "r²SCAN+rVV10 in our DFT code relaxed it, after a search with a learned potential. In that functional the step's energy is +0.62 eV, where a negative one is downhill. That doesn't show that the step occurs, and the product may have lower forms.", "series": ["Core levels after a step on several surfaces: MoO₂Cl₂ binds at X–H and loses Cl as HCl, changing the surface"], "slab": "The slab was cut from the bulk crystal, with 7 atomic layers and an H-capped back. The lowest 2 layers and their H are held. Here its cell has 28 Si, 28 Ge, 23 H, Mo, 2 O and Cl in all, on 1.22 nm², which makes 0.82 of the added species per nm². The alloy is one random arrangement, with each layer half Ge and every dimer Si–Ge, whereas Ge gathers at a real face.", "definition": "A binding energy is the energy that takes one electron out of that atom's core shell, with the other electrons relaxed and the nuclei held, as in the main line of an X-ray photoelectron spectrum (XPS). It counts from the clean face's vacuum level, with the substrate's own lines held where they are on the clean face, as spectra are aligned in practice. A measured spectrum counts from the sample's Fermi level, and so lies several eV lower, so it's the distances between the lines here, the substrate's included, that compare with one. A shift is this line less the other, so that a positive one is a higher binding energy. Its initial-state part is the change in the depth of the shell's Kohn–Sham level without a hole, and its final-state part is the rest, which is negative where the hole is better screened. Satellites, multiplets and vibrations are left out.", "method": "Plane-wave PAW DFT in VASP 6.6.1, in r²SCAN, HSE06 and PBEsol, all on that one structure, with a cutoff of 450 eV, real-space projectors, Gaussian smearing of 0.05 eV, a shifted 2×2 mesh, and the Coulomb kernel cut off across the vacuum. The PAW files are Si_GW, Ge_d, H, Mo_sv, O and Cl_GW. Each energy is the difference of two self-consistent total energies, with and without the hole (ΔSCF). The hole is spherical and has no spin, and the rest of the core is frozen. The runs have no spin. The electron leaves the slab. Our own classical correction turns the thin slab, with a hole in every cell, into a thick solid with one hole. It treats the hole as a charge in a layered dielectric (after Komsa and Pasquarello, Phys. Rev. Lett. 110, 095505, 2013), whose permittivity is the slab's own answer to a field in r²SCAN. With a hole the bands' fillings are held, with few or no empty bands, so VASP's warnings of too few bands and of their order are expected. The energy is minimised until a step gains under 3 meV, or for at most 16 steps (twice, if those still gain over 30), in PBEsol from the ground state's orbitals, and then in each other functional from the last one's. That aims at the state which grows out of the ground state, though where the hole pulls an empty level down, electrons can drift into it. Ge's 3d shell is in the valence, so a hole in its 3p shell stands in for one in 3d. HSE06 took one point of that mesh, plus r²SCAN's change from there to the whole mesh. Charges are Bader's, from critic2, and count the hole's own. They're only a rough guide to a shift, since a hole makes its atom's basin swell, and the border between two atoms of one element moves easily. So a species' gain of Bader electrons overstates what the hole draws from the slab, most of all where its atom is bonded to the surface. A bond here is a distance within about 0.4 Å of the sum of two covalent radii.", "scale": "", "known_errors": "Our lab check was on bare and ended faces of Si, Ge, diamond and SiC, small organic molecules on Si and Ge, and bare III–V faces. r²SCAN missed 31 measured shifts between two lines of one element in one sample by 0.12 eV on average, or 25% of their mean size (HSE06 by 0.12 eV and PBEsol by 0.14 eV), and by 0.6 at most, and had the right sign in 24 of the 25 of 0.2 eV or more. It missed 6 distances between lines of unlike elements by 0.17 eV on average, or 0.06% (HSE06 by 0.16 eV and PBEsol by 0.24 eV), and by 0.3 at most. In a change of those from one species or surface to another it missed by 0.23 eV, or 25% of the changes' mean size. That met our own marks. It had no case like this one, with such a species on this sort of substrate, so these values' errors may be larger. A transition metal's own line in a compound is less sure: r²SCAN missed 6 measured shifts of Ti, Cr, Fe and Co between gases by 0.45 eV on average, or 18% (HSE06 by 0.30 eV). The scale of Mo is set in a metallic crystal, and carries over to other materials less well. On such scales r²SCAN's binding energies of gases were off from measurements by -0.1 to +0.1 eV for Sn, -1.2 to -0.3 eV for Ti, -1.1 to -0.3 eV for Cr, +0.3 to +0.4 eV for Fe and +0.2 to +0.9 eV for Co (at most 0.3%), and no other element was tested. A distance between such a line and another element's has that error too, and shifts between like compounds should be surer. On the molecules by which we chose the PAW files, r²SCAN's shifts differed on average from those of all-electron PySCF, whose whole core relaxes, by 0.17 eV for Mo (3%; 4 molecules; 0.04 eV in the final-state part alone), 0.09 eV for Cl (3%; 7 molecules; 0.03 eV in the final-state part alone), 0.03 eV for O (2%; 8 molecules; 0.05 eV in the final-state part alone), 0.18 eV for Si (7%; 6 molecules; 0.11 eV in the final-state part alone) and 0.04 eV for Ge (1%; 5 molecules; 0.10 eV in the final-state part alone). In tests on a few insulators and semiconductors, a line moved by 0.03 eV on average and 0.16 at most with the holes twice as far apart, at the same coverage (21 holes, in PBEsol); by 0.03 eV on average and 0.10 at most with a thicker slab (9 holes, in PBEsol); by 0.01 eV on average and 0.08 at most with a finer k-mesh (15 holes, in PBEsol); by 0.03 eV on average and 0.13 at most with a cutoff of 600 eV and exact projectors (9 holes, in r²SCAN). Between our thin slabs of one compound, the distance of the substrate's own lines from each other varies by up to about 0.4 eV (0.7 in SrTiO₃). No shift of a surface species from a free molecule was checked against measurements, and such a one also has the error of the face's vacuum level. The lines are for this coverage, and include the field of the species in the other cells. In three PBEsol tests outside metals, a quarter of the coverage moved a line by 0.14 to 0.37 eV, or 14 to 27% of the species' change to the vacuum level. A line also depends on its structure: bonds 0.02 Å shorter moved one molecule's Hf 4f by 0.22 eV.", "substrate": {"about": "Its own lines are of a hole on one atom near the clean slab's middle, which is only 4 Å under its outermost atoms, moved by their initial-state shifts to the mean of that element's atoms there.", "binding_energy_eV": {"Si 2p3/2": {"r²SCAN": 103.95, "HSE06": 104.0, "PBEsol": 104.08}, "Ge 3d5/2": {"r²SCAN": 33.63, "HSE06": 33.68, "PBEsol": 33.69}}, "standard_deviation_of_those_atoms'_levels_in_r²SCAN_eV": {"Si": 0.18, "Ge": 0.12}, "electronic_permittivity_in_the_slab's_middle_in_r²SCAN": 12.6, "change_of_the_vacuum_level_from_the_clean_face's_in_r²SCAN_eV": 0.5}, "lines": [{"line": "Mo 3d5/2", "atom": "Mo1", "which_is": "Mo in ClMoO2, bonded to 2 O and Cl, and to Si of the surface", "atoms_like_it_with_itself": 1, "bond_lengths_ang": {"O": [1.68, 1.69], "Cl": [2.27], "surface Si": [2.54]}, "height_over_the_clean_face's_outermost_heavy_atom_ang": 2.0, "doubt": "Its energy was slow to settle, probably as electrons drifted into a level that the hole pulls down. So every functional's value may include some or all of that transfer, and a measured line may be split, or lie higher. ", "binding_energy_eV": {"r²SCAN": 235.19, "HSE06": 235.82, "PBEsol": 234.85}, "shifts": [{"from": "free MoO2Cl2's Mo bonded to 2 O and 2 Cl", "eV": {"r²SCAN": -4.43, "HSE06": -4.45, "PBEsol": -4.29}, "initial-state_part_in_r²SCAN_eV": -1.38, "final-state_part_in_r²SCAN_eV": -3.05}], "in_r²SCAN": {"bader_charge_without_and_with_the_hole_e": [2.0, 1.58], "species'_gain_of_bader_electrons_with_the_hole": 0.89, "correction_for_the_hole's_images_already_included_eV": 2.33}}, {"line": "Cl 2p3/2", "atom": "Cl2", "which_is": "Cl in ClMoO2, bonded to Mo", "atoms_like_it_with_itself": 1, "bond_lengths_ang": {"Mo": [2.27]}, "height_over_the_clean_face's_outermost_heavy_atom_ang": 2.3, "doubt": "Its energy was slow to settle, probably as electrons drifted into a level that the hole pulls down. So every functional's value may include some or all of that transfer, and a measured line may be split, or lie higher. ", "binding_energy_eV": {"r²SCAN": 203.78, "HSE06": 203.84, "PBEsol": 203.75}, "shifts": [{"from": "free MoO2Cl2's Cl bonded to Mo", "eV": {"r²SCAN": -2.77, "HSE06": -2.75, "PBEsol": -2.82}, "initial-state_part_in_r²SCAN_eV": -0.75, "final-state_part_in_r²SCAN_eV": -2.02}], "in_r²SCAN": {"bader_charge_without_and_with_the_hole_e": [-0.53, 0.07], "species'_gain_of_bader_electrons_with_the_hole": 0.43, "correction_for_the_hole's_images_already_included_eV": 2.61}}, {"line": "O 1s", "atom": "O3", "which_is": "O in ClMoO2, bonded to Mo", "atoms_like_it_with_itself": 2, "bond_lengths_ang": {"Mo": [1.69]}, "height_over_the_clean_face's_outermost_heavy_atom_ang": 1.7, "doubt": "Its energy was slow to settle, probably as electrons drifted into a level that the hole pulls down. So every functional's value may include some or all of that transfer, and a measured line may be split, or lie higher. ", "binding_energy_eV": {"r²SCAN": 535.07, "HSE06": 535.12, "PBEsol": 535.15}, "shifts": [{"from": "free MoO2Cl2's O bonded to Mo", "eV": {"r²SCAN": -3.32, "HSE06": -3.32, "PBEsol": -3.32}, "initial-state_part_in_r²SCAN_eV": -0.87, "final-state_part_in_r²SCAN_eV": -2.45}], "in_r²SCAN": {"bader_charge_without_and_with_the_hole_e": [-0.82, -0.57], "species'_gain_of_bader_electrons_with_the_hole": 0.63, "correction_for_the_hole's_images_already_included_eV": 2.45}}, {"line": "Si 2p3/2", "atom": "Si4", "which_is": "surface Si bonded to Si and 2 Ge, and to Mo of the species", "atoms_like_it_with_itself": 1, "bond_lengths_ang": {"Si": [2.36], "Ge": [2.42, 2.45], "species Mo": [2.54]}, "height_over_the_clean_face's_outermost_heavy_atom_ang": -0.1, "binding_energy_eV": {"r²SCAN": 103.91, "HSE06": 104.03, "PBEsol": 104.05}, "shifts": [{"from": "the substrate's own line", "eV": {"r²SCAN": -0.04, "HSE06": 0.03, "PBEsol": -0.03}, "initial-state_part_in_r²SCAN_eV": -0.09, "final-state_part_in_r²SCAN_eV": 0.05}], "in_r²SCAN": {"bader_charge_without_and_with_the_hole_e": [0.07, -0.9], "correction_for_the_hole's_images_already_included_eV": 2.37}}], "agreement_of_the_functionals": {"shifts_whose_sign_they_agree_on": 3, "shifts_whose_sign_they_disagree_on": 0, "other_shifts_within_0.1_eV_of_zero_in_one_or_more": 1, "their_mean_span": "0.07 eV, or 3% of the shifts' mean size"}, "clean_face's_top_atoms'_binding_energies_in_r²SCAN_eV": ["Si bonded to H and 3 Ge, 0.0 Å deep: 104.17", "Si bonded to H, Si and 2 Ge, 0.1 Å deep: 104.14", "Si bonded to H, 2 Si and Ge, 0.1 Å deep: 104.13", "Si bonded to Si and 3 Ge, 1.3 Å deep: 103.95"], "structure": {"about": "In Å, with z along the outward normal. The atoms with lines are numbered, and the rest of the species and the slab's nearest atoms follow.", "cell_ang": [[11.067, 0.0, 0.0], [0.0, 11.067, 0.0], [0.0, 0.0, 23.0]], "atoms": ["Mo1 0.00 0.00 0.00", "Cl2 -2.17 -0.60 0.28", "O3 0.20 1.65 -0.30", "Si4 1.00 -1.03 -2.10", "O 1.00 -0.46 1.27", "Si 1.91 0.74 -3.37", "Ge -0.89 -2.04 -3.24", "Ge 2.70 -2.79 -2.00", "H -2.48 2.48 -0.57", "H 3.24 2.05 -0.63", "H -2.28 -3.58 -0.59", "H -5.32 -0.45 -0.63", "H 3.08 -3.10 -0.55", "H 0.25 5.02 -0.65", "Si 3.20 -0.56 -4.83"]}, "run_times": ["the ground state of a slab in VASP, in PBEsol and then r²SCAN, with its answer to a field (83 atoms): 979 s on 16 vCPUs (AMD EPYC).", "the ground state of a slab in VASP, in PBEsol and then r²SCAN and then HSE06 (83 atoms): 958 s on 16 vCPUs (AMD EPYC).", "a core hole of a slab in VASP, in PBEsol and then r²SCAN, 4 runs (83 atoms): 418 to 583 s each on 16 vCPUs (AMD EPYC, Intel Xeon).", "a core hole of a slab in VASP, in PBEsol and then r²SCAN and then HSE06, 4 runs (83 atoms): 776 to 1,655 s each on 16 vCPUs (AMD EPYC, Intel Xeon)."]}